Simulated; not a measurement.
{"formula": "CoFe2(PO4)3", "space_group": "R-3c", "property": "electronic permittivity and Born charges", "method": {"name": "HSE06 perturbation theory, with the ions held, on the structure from r²SCAN+U (U = 2.3 eV on Co and 2.5 eV on Fe), in its magnetic order and averaged over that order's domains", "program": "dft", "known_error": "In our tests of HSE06 on 15 magnetic insulators, beside four in which it gave no value or didn't finish, the electronic permittivity was typically 6% from the measured one, and no crystal's mean error was much over 10%, except in two compounds of Eu, whose values were 20 and 51% too high."}, "notes": ["The indices and the reflectance, at normal incidence, hold well below the gap and above the vibrations, and the polarisability is by Clausius and Mossotti's relation. A single permittivity is a mean over directions, and the single index and the reflectance follow from the mean electronic permittivity. The principal indices are listed lowest first, and the birefringence is their spread.", "Tensors have x along a and y in the plane of a and b, and a Born tensor is that of the atom at its site's listed position, with a row for each direction of the field. An element's sites are numbered in the structure's order.", "The structure's stability wasn't tested in HSE06.", "The remaining notes are on the crystal's structure and ground state.", "In our tests on oxides, the gap in r²SCAN with a U missed measured ones by 0.5 eV on average, and was about as often too wide as too narrow.", "r²SCAN+U can choose the wrong magnetic order, or give one to a crystal that really has none."], "caution": "Some of these results are doubtful; see the notes after them.", "values": {"electronic_permittivity": 4.14, "refractive_index": 2.03, "principal_refractive_indices": [1.995, 1.995, 2.11], "birefringence": 0.115, "reflectance_below_the_gap": 0.116, "electronic_polarisability_Å3_per_formula_unit": 25.9, "electronic_permittivity_tensor": [[3.98, 0, 0], [0, 3.98, 0], [0, 0, 4.45]], "born_charges_e": [{"site": "Co", "mean": 4.2, "tensor": [[3.55, 0.04, 0], [-0.04, 3.55, 0], [0, 0, 5.5]]}, {"site": "Fe", "mean": 3.91, "tensor": [[3.79, 0.09, 0], [-0.09, 3.79, 0], [0, 0, 4.15]]}, {"site": "P", "mean": 4.78, "tensor": [[5.23, 0, 0], [0, 5.14, 0.38], [0, 1.08, 3.98]]}, {"site": "O1", "mean": -2.3, "tensor": [[-1.58, 1.03, -0.32], [1.0, -3.29, 0.51], [-0.38, 0.62, -2.04]]}, {"site": "O2", "mean": -2.09, "tensor": [[-1.62, 0.76, -0.69], [0.68, -2.41, 1.14], [-0.54, 1.14, -2.25]]}]}, "structure": {"cell": {"a": 8.566, "c": 20.042}, "sites": [["Co", "6b", 0, 0, 0], ["Fe", "12c", 0, 0, 0.1457], ["P", "18e", 0.2983, 0, 0.25], ["O", "36f", 0.0099, 0.177, 0.9285], ["O", "36f", 0.0128, 0.2053, 0.3121]], "relaxed_in": "r²SCAN+U (U = 2.3 eV on Co and 2.5 eV on Fe)", "starting_structure": "a calculated one from the Alexandria database"}, "ground_state": {"method": "r²SCAN+U", "program": "dft", "energy_above_hull_meV_per_atom": 60, "magnetic_order": "antiferromagnetic", "kind_of_order_is_decided_in_this_method": false}, "notes_on_the_results": {"notes": ["Where the gap without exact exchange is narrow or closed, as it is here, HSE06's electronic permittivity can be far off.", "The remaining notes are on the crystal's structure and ground state.", "The magnetic order is undecided, since the runs disagree on how the lowest states rank.", "Against the structure on which the magnetic orders were first compared, the lowest one's relaxation strains the crystal by up to 2.2% and shifts atoms by up to 0.09 Å."]}, "run_times": {"this_property": ["HSE06 single point (36 atoms, 24 k-points, spin-polarised): 33 min on 16 vCPUs (Intel Xeon).", "HSE06 DFPT permittivity and Born charges with their ground state (36 atoms, 24 k-points, further k-points of its own for the field's response, spin-polarised): 26 min on 32 vCPUs (Intel Xeon).", "Together these used 23 vCPU-hours."]}}